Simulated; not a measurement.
{"formula": "KInSe2", "space_group": "C2/c", "property": "the band gap as a Kohn–Sham gap plus an explicit derivative discontinuity", "method": {"name": "the GLLB-SC potential, starting from the crystal as relaxed in r²SCAN+rVV10", "program": "GPAW 26.7.0", "run_in": "GLLB-SC", "in_general": "Kuisma and colleagues' potential (2010) models exact exchange, and jumps when an electron is added. It runs self-consistently on the ground state's structure, in any antiferromagnetic order, without spin–orbit coupling. Against measured gaps (Tran and Blaha's list, 2017), at measured cells, ours err by 0.35 eV without bias for 29 common s–p semiconductors. They average 0.8 eV too high for 19 wide-gap insulators, and 0.9 too low for four copper(I) compounds. GPAW gives the levels and the discontinuity, and our own scripts find the band edges. Any check in JDFTx uses pseudopotentials from an atomic solver of our own, since it can't read GPAW's files."}, "values": {"band_gap_in_GLLB-SC_in_eV": 3.21, "excess_of_the_least_direct_gap_over_the_band_gap_in_GLLB-SC_in_eV": 0}, "structure": {"cell": {"a": 11.438, "b": 11.441, "c": 15.463, "beta": 98.7}, "sites": [["K", "8f", 0.0174, 0.1684, 0.3853], ["K", "8f", 0.232, 0.416, 0.1218], ["In", "8f", 0.1019, 0.1977, 0.6515], ["In", "8f", 0.146, 0.4461, 0.8425], ["Se", "4e", 0, 0.4131, 0.25], ["Se", "4e", 0, 0.9402, 0.25], ["Se", "8f", 0.0587, 0.3107, 0.9495], ["Se", "8f", 0.1989, 0.0599, 0.5505], ["Se", "8f", 0.238, 0.1737, 0.2596]], "relaxed_in": "r²SCAN+rVV10", "starting_structure": "a measured one from the Crystallography Open Database"}, "notes_on_the_results": {"notes": ["Band gap in GLLB-SC, by GPAW, on the structure that r²SCAN+rVV10 gave: 3.21 eV, direct, at Γ.", "The Kohn–Sham levels lie 2.22 eV apart, and the derivative discontinuity raises the empty ones by 0.99 eV.", "Band gap in r²SCAN+rVV10 itself, by our DFT code in the ground state: 2.06 eV, direct, at Γ."]}, "run_times": {"this_calculation": ["GPAW, GLLB-SC ground state and band-edge search (32 atoms, 12 k-points): 36 min on 16 vCPUs (AMD EPYC)."]}}